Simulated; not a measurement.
{"formula": "Li2CdCl4", "space_group": "Imma", "property": "effective masses", "method": {"name": "r²SCAN without spin–orbit coupling or phonons, as the bare bands' conductivity masses, averaged over each edge's carriers at 300 K", "program": "The DFT code and BoltzTraP2 26.3.1", "known_error": "In our tests against HSE06 with spin–orbit coupling, r²SCAN's mean masses were 8% off for the electrons of 12 semiconductors and 13% off for the holes of nine, which were mostly too light."}, "notes": ["A carrier's mass is the harmonic mean over directions.", "The distance to the next band is the least at one k-point, among the states within 0.1 eV of the edge.", "The remaining notes are on the crystal's structure and ground state.", "The gap of a halide in r²SCAN is typically 25 to 35% too narrow, by our tests."], "caution": "The crystal's structure or ground state is in some doubt; see the notes after the results.", "values": {"electron_mass_mₑ": 0.45, "electron_masses_by_direction_mₑ": {"along b": 0.43, "along a": 0.45, "along c": 0.48}, "electron_density_of_states_mass_mₑ": 0.44, "effective_density_of_conduction_states_at_300_K_per_cm3": 7.4e+18, "conduction_bottom_at": "Γ", "distance_to_the_next_conduction_band_eV": 0.46, "hole_mass_mₑ": 2.4, "hole_masses_by_direction_mₑ": {"along c": 1.4, "along a": 3.5, "along b": 3.7}, "hole_density_of_states_mass_mₑ": 2.4, "effective_density_of_valence_states_at_300_K_per_cm3": 9.1e+19, "valence_top_at": "Γ", "distance_to_the_next_valence_band_eV": 0.04}, "structure": {"cell": {"a": 7.448, "b": 7.665, "c": 10.566}, "sites": [["Li", "4c", 0.25, 0.25, 0.25], ["Li", "4e", 0, 0.25, 0.6407], ["Cd", "4a", 0, 0, 0], ["Cl", "8h", 0, 0.0173, 0.2448], ["Cl", "8i", 0.2467, 0.25, 0.0036]], "relaxed_in": "r²SCAN", "starting_structure": "a calculated one from the Materials Project"}, "ground_state": {"method": "r²SCAN", "program": "dft", "energy_above_hull_meV_per_atom": 0, "magnetic_order": "none"}, "notes_on_the_results": {"notes": ["The remaining notes are on the crystal's structure and ground state.", "Learned potentials relaxed some other structures of this formula and put them higher, and DFT didn't calculate them, so one may still be lower."]}, "run_times": {"this_property": ["r²SCAN single point with band energies, 2 runs (14 atoms, 3×3×3 k-mesh): 11 s (bands at 17 k-points) and 18 s (bands at 38 k-points) on 4 vCPUs (Intel Xeon).", "r²SCAN single point with band energies, 4 runs (14 atoms, 3×3×3 k-mesh): from 17 s (bands at 227 k-points) to 27 s (bands at 320 k-points) on 16 vCPUs (Intel Xeon), summing to 89 s.", "BoltzTraP2, band interpolation and Boltzmann transport (14 atoms, 10 bands, 523 irreducible k-points): 20 s on 4 vCPUs (AMD EPYC).", "Together these used 27 vCPU-minutes."]}}